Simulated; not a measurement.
{"formula": "La3Ag2", "space_group": "I4/mmm", "property": "magnetic moments under pressure", "method": {"name": "r²SCAN, from cells of slightly less and more volume with the shape and atoms relaxed, at 0 K", "program": "dft", "known_error": "In our tests of r²SCAN on three strongly magnetic metals, the net moment's fall with pressure was within 12% of the measured one in two of them, but three times too small in YFe₂, and in 29 crystals whose d ln m/d ln V was 1 or more, another meta-GGA found no magnetic order in half, and typically differed by a factor of two in the rest."}, "notes": ["The remaining notes are on the crystal's structure and ground state.", "r²SCAN can give a metal moments that are too large, or that the real one lacks, and can choose the wrong order."], "values": {"log_moment_slope_with_log_volume": 1.56, "hydrostatic_bulk_modulus_GPa": 40.5}, "structure": {"cell": {"a": 3.835, "c": 20.441}, "sites": [["La", "2a", 0, 0, 0], ["La", "4e", 0, 0, 0.1836], ["Ag", "4e", 0, 0, 0.4058]], "relaxed_in": "r²SCAN", "starting_structure": "a calculated one from the Alexandria database"}, "ground_state": {"method": "r²SCAN", "program": "dft", "energy_above_hull_meV_per_atom": 7, "magnetic_order": "antiferromagnetic"}, "notes_on_the_results": {"notes": ["With 2% less and more volume (steps of 0.02 in ln V), and the shape and atoms relaxed, in the same magnetic order, the pressure changes by +0.83 and −0.79 GPa, which is a bulk modulus of 40.5 GPa. Each 1% of volume changes a by 0.30% and c by 0.40%.", "The integral of the spin density's size, which is 0.28 μB per atom, changes by −3.59% when squeezed and by +2.65% when stretched, so d ln m/d ln V is 1.56."]}, "run_times": {"this_property": ["r²SCAN relaxation in a fixed cell, 5 runs (10 atoms, 324 k-points, spin-polarised): from 23 s (1 step) to 45 s (3 steps) on 16 vCPUs (Intel Xeon), summing to 3.1 min."]}}